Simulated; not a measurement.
{"formula": "Mn2GaO4", "space_group": "P4_122", "property": "electric field gradients and quadrupole couplings", "method": {"name": "r²SCAN+U (U = 1.7 eV on Mn)", "program": "dft", "known_error": "In our tests on 74 crystals, none a known magnet or with a U, 83 quadrupole couplings lay typically 10% from the measured ones, but small ones can be far off, and in four salts with nearly degenerate d orbitals Fe's Mössbauer splittings were mostly 1.6 to 3 times too large."}, "notes": ["The gradients are for atoms at rest. Vzz is the tensor's principal value of largest size. A coupling is the size of eQVzz/h, for the isotope's tabulated quadrupole moment Q (Stone, IAEA, INDC(NDS)-0833, 2021). A site's number counts its element's sites in the structure's order.", "The gradients are those of the magnetic state, whose order, uneven filling of the orbitals or slight distortion can give a site a gradient or an asymmetry that the structure's symmetry forbids. Where it makes a site's atoms differ, the largest is given. An NQR line leaves out the hyperfine field of that order, which would split it.", "The remaining notes are on the crystal's structure and ground state.", "In our tests on oxides, the gap in r²SCAN with a U missed measured ones by 0.5 eV on average, and was about as often too wide as too narrow.", "r²SCAN+U can choose the wrong magnetic order, or give one to a crystal that really has none."], "caution": "Some of these results are doubtful; see the notes after them.", "values": {"sites": {"Mn1": {"Vzz_1e21_V_per_m2": -4.17, "asymmetry": 0.89, "isotope": "55Mn", "quadrupole_coupling_size_MHz": 33.3, "highest_NQR_line_MHz": 8.97}, "Mn2": {"Vzz_1e21_V_per_m2": -0.95, "asymmetry": 0.13, "isotope": "55Mn", "quadrupole_coupling_size_MHz": 7.58, "highest_NQR_line_MHz": 2.27}, "Ga": {"Vzz_1e21_V_per_m2": 5.72, "asymmetry": 0.61, "Vzz_axis": "towards a neighbouring O", "isotope": "69Ga", "quadrupole_coupling_size_MHz": 23.6, "highest_NQR_line_MHz": 12.5}, "O1": {"Vzz_1e21_V_per_m2": -3.31, "asymmetry": 0.68, "isotope": "17O", "quadrupole_coupling_size_MHz": 2.05, "highest_NQR_line_MHz": 0.571}, "O2": {"Vzz_1e21_V_per_m2": 1.49, "asymmetry": 0.69, "isotope": "17O", "quadrupole_coupling_size_MHz": 0.919, "highest_NQR_line_MHz": 0.256}}}, "structure": {"cell": {"a": 5.871, "c": 8.943}, "sites": [["Mn", "4a", 0, 0.252, 0], ["Mn", "4c", 0.2482, 0.2482, 0.375], ["Ga", "4b", 0.5, 0.2514, 0], ["O", "8d", 0.0348, 0.2484, 0.7539], ["O", "8d", 0.2499, 0.4774, 0.9815]], "relaxed_in": "r²SCAN+U (U = 1.7 eV on Mn)", "starting_structure": "a calculated one from the Alexandria database"}, "ground_state": {"method": "r²SCAN+U", "program": "dft", "energy_above_hull_meV_per_atom": 20, "magnetic_order": "antiferromagnetic"}, "notes_on_the_results": {"notes": ["By Löwdin's projections, Ga's p orbital along the axis of Vzz holds 0.45 electrons, and the two across it 0.46 each on average. These counts move charge from anions to cations, so they compare only between sites with like neighbours, and to about 0.03 electron. In our tests an imbalance of under 0.2 electron followed the gradient poorly.", "Where the asymmetry is near 1, Vzz's sign and axis say little.", "The remaining notes are on the crystal's structure and ground state.", "In rougher runs, whose k-points may differ, another magnetic order lies only 2.5 meV per Mn above the one that is given, and has a gap in r²SCAN+U that is about 0.5 eV narrower.", "The electrons with a U may settle in several states, and this is the lowest that a search found in this cell."]}, "run_times": {"this_property": ["r²SCAN+U single point with electric field gradients (56 atoms, 96 k-points, spin-polarised): 92 s on 16 vCPUs (AMD EPYC).", "r²SCAN+U single point (56 atoms, 96 k-points, spin-polarised): 1.8 min on 16 vCPUs (AMD EPYC).", "Together these used 54 vCPU-minutes."]}}